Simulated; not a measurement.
{"formula": "LiBaRh2As2", "space_group": "P-3m1", "property": "electric field gradients and quadrupole couplings", "method": {"name": "r²SCAN", "program": "dft", "known_error": "In our tests on 74 crystals, 83 quadrupole couplings of various elements lay typically 10% from the measured ones, and within 25% four times in five, though small ones can be far off."}, "notes": ["The gradients are for atoms at rest. Vzz is the tensor's principal value of largest size. A coupling is the size of eQVzz/h, for the isotope's tabulated quadrupole moment Q (Stone, IAEA, INDC(NDS)-0833, 2021)."], "caution": "Some of these results are doubtful; see the notes after them.", "structure": {"cell": {"a": 4.236, "c": 7.529}, "sites": [["Li", "1a", 0, 0, 0], ["Ba", "1b", 0, 0, 0.5], ["Rh", "2d", "1/3", "2/3", 0.1212], ["As", "2d", "1/3", "2/3", 0.7994]], "relaxed_in": "r²SCAN", "starting_structure": "a calculated one from the Alexandria database"}, "values": {"sites": {"Li": {"Vzz_1e21_V_per_m2": 0.13, "asymmetry": 0.0, "isotope": "7Li", "quadrupole_coupling_size_MHz": 0.123, "highest_NQR_line_MHz": 0.061}, "Ba": {"Vzz_1e21_V_per_m2": -5.56, "asymmetry": 0.0, "isotope": "137Ba", "quadrupole_coupling_size_MHz": 31.7, "highest_NQR_line_MHz": 15.9}, "Rh": {"Vzz_1e21_V_per_m2": 4.78, "asymmetry": 0.0}, "As": {"Vzz_1e21_V_per_m2": -4.82, "asymmetry": 0.0, "Vzz_axis": "along c (towards a neighbouring Rh)", "isotope": "75As", "quadrupole_coupling_size_MHz": 36.3, "highest_NQR_line_MHz": 18.1}}}, "ground_state": {"method": "r²SCAN", "program": "dft", "energy_above_hull_meV_per_atom": 1, "magnetic_order": "none"}, "notes_on_the_results": {"notes": ["By Löwdin's projections, As's p orbital along the axis of Vzz holds 1.24 electrons, and the two across it 1.21 each on average. These counts move charge from anions to cations, so they compare only between sites with like neighbours, and to about 0.03 electron. In our tests an imbalance of under 0.2 electron followed the gradient poorly.", "At Li, Ba and Rh, a coarser mesh of k-points may change the gradient by up to a quarter, or by 0.04 × 10²¹ V/m² where it is small."]}, "run_times": {"this_property": ["r²SCAN single point with electric field gradients (6 atoms, 3,993 k-points): 12 s on 16 vCPUs (Intel Xeon).", "r²SCAN single point with electric field gradients (6 atoms, 1,944 k-points): 35 s on 4 vCPUs (Intel Xeon).", "r²SCAN single point (6 atoms, 972 k-points): 38 s on 4 vCPUs (Intel Xeon).", "Together these used 8.1 vCPU-minutes."]}}